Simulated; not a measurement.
{"formula": "Al5C3N", "space_group": "P6_3mc", "property": "core-level shift in X-ray photoemission", "of": {"line": "N 1s", "reference": "TiN, in space group 225"}, "method": {"name": "r²SCAN without spin–orbit coupling, with a core electron taken out of one atom in a supercell of 162 atoms, and the valence electrons relaxed (ΔSCF). Our own script subtracts the reference crystal's result", "program": "VASP 6.6.1, with our DFT code and pydefect 0.10.1 for a charged supercell's images", "known_error": "In our tests on 31 lines of mostly covalent crystals with a gap and no oxygen or halogen, it missed the measured shifts by 0.3 eV on average, usually too high, and by about 0.9 in diamond, AlN and ZnS, while in ionic oxides most shifts were about 1 eV too high."}, "notes": ["The hole leaves the supercell charged. The screening part includes a correction of +0.19 eV for its periodic images, with the electrons' permittivity of 6.3 to 6.9 that our DFT code gives in r²SCAN.", "Counted from the valence band's top, as the known error's measurements of such crystals are too, a shift tells as much of that top as of the atom's charge. Counted from the Fermi level, as most spectra are, the line would lie higher by up to that top's real distance from the conduction band. The top is r²SCAN's, whose error differs between kinds of state, so a small shift between two crystals with unlike tops may be the functional's.", "A positive shift is a higher binding energy than the reference's. The initial-state part is from the level's depth in the ground state, and the screening part is positive where the hole is screened less well than in the reference. Satellites, vibrations and surfaces are left out.", "The level's depth is from the crystal's own cell, and the screening part from two runs of the supercell with the same settings, with the hole and without. There the hole's atom is a species of its own, and the others may have softer PAW files.", "The reference was calculated at its measured structure.", "The remaining notes are on the crystal's structure and ground state.", "A real form can lie above another if it is made at high pressure or temperature. DFT can also misrank two forms, as r²SCAN puts rutile above anatase, and hcp Co above bcc.", "The gap in r²SCAN is typically 20 to 30% too narrow, by our tests."], "caution": "The crystal's structure or ground state is in some doubt; see the notes after the results.", "values": {"binding_energy_from_the_valence_band_top_eV": 396.91, "binding_energy_shift_eV": -0.26, "initial_state_part_eV": -1.27, "screening_part_eV": 1.01, "counted_from": "the valence band's top", "reference_counted_from": "the Fermi level"}, "structure": {"cell": {"a": 3.289, "c": 21.682}, "sites": [["Al", "2a", 0, 0, 0], ["Al", "2a", 0, 0, 0.1883], ["Al", "2b", "1/3", "2/3", 0.0846], ["Al", "2b", "1/3", "2/3", 0.3028], ["Al", "2b", "1/3", "2/3", 0.8946], ["C", "2a", 0, 0, 0.0985], ["C", "2a", 0, 0, 0.3455], ["C", "2b", "1/3", "2/3", 0.9817], ["N", "2b", "1/3", "2/3", 0.218]], "relaxed_in": "r²SCAN", "starting_structure": "a measured one from the Crystallography Open Database"}, "ground_state": {"method": "r²SCAN", "program": "our DFT code", "energy_above_hull_meV_per_atom": 55, "magnetic_order": "none"}, "notes_on_the_results": {"notes": ["The remaining notes are on the crystal's structure and ground state.", "Another structure of this formula, one from the Materials Project in space group P6_3/mmc, lies 9 meV per atom below the crystal."]}, "run_times": {"this_property": ["Our DFT code, r²SCAN DFPT permittivity and Born charges with their ground state (18 atoms, 162 k-points, further k-points of its own for the field's response): 23 s on 16 vCPUs (AMD EPYC).", "pydefect, image-charge correction: 2 s on 4 vCPUs (AMD EPYC).", "Its runs, timed or not, include those on its reference."]}}